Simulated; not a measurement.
{"formula": "SbClF10", "space_group": "Pbcm", "property": "Mössbauer parameters", "of": {"nucleus": "121Sb"}, "method": {"name": "r²SCAN+rVV10", "program": "dft", "known_error": "In our tests its isomer shifts missed 16 measured ones by 0.5 mm/s on average, and its quadrupole couplings missed 83 measured ones of various elements, three of them Sb's, by 10% in the median."}, "notes": ["The parameters are for atoms at rest. Velocities are for the γ ray of 37.13 keV. The coupling is eQVzz, for the ground level's tabulated quadrupole moment Q of −543 mb (Stone, IAEA, INDC(NDS)-0833, 2021).", "The isomer shift is against InSb, from the density at the nucleus by a straight line that is fitted to the measured shifts of 16 sites. In our tests that line put InSb itself at +0.47 mm/s, and not at zero. How well it ranks similar crystals hasn't been tested.", "Spin–orbit coupling is left out, which can move the gradients at and beside Sb. In our tests it moved some heavy elements' by next to nothing, and Bi's in Bi₂Se₃ by over half.", "The remaining notes are on the crystal's structure and ground state.", "In a crystal of molecules, the gap in r²SCAN+rVV10 was typically 35 to 45% narrower than by G₀W₀ in our tests."], "values": {"sites": {"Sb": {"isomer_shift_mm_per_s": 9.94, "quadrupole_coupling_mm_per_s": 2.47, "Vzz_1e21_V_per_m2": -5.62, "asymmetry": 0.21, "Vzz_axis": "along c (towards a neighbouring F)"}}}, "structure": {"cell": {"a": 5.893, "b": 15.046, "c": 7.707}, "sites": [["Sb", "4d", 0.097, 0.143, 0.25], ["Cl", "4d", 0.4068, 0.8439, 0.25], ["F", "4d", 0.1021, 0.5453, 0.25], ["F", "4d", 0.1565, 0.7238, 0.25], ["F", "4d", 0.1925, 0.9044, 0.25], ["F", "4d", 0.2948, 0.2448, 0.25], ["F", "4d", 0.355, 0.0693, 0.25], ["F", "4d", 0.4057, 0.4168, 0.25], ["F", "8e", 0.0946, 0.1468, 0.0064], ["F", "8e", 0.4059, 0.6513, 0.5359]], "relaxed_in": "r²SCAN+rVV10", "starting_structure": "a calculated one from the Materials Project"}, "ground_state": {"method": "r²SCAN+rVV10", "program": "dft", "energy_above_hull_meV_per_atom": 0, "magnetic_order": "none"}, "notes_on_the_results": {"notes": ["By Löwdin's projections, Sb's valence shell holds 0.87 s and 1.45 p electrons, of which the p orbital along the axis of Vzz holds 0.48 electrons, and the two across it 0.48 each on average. These counts move charge from anions to cations, so they compare only between sites with like neighbours, and to about 0.03 electron. In our tests an imbalance of under 0.2 electron followed the gradient poorly. In a few test crystals an s electron was worth about −19 mm/s of shift, and a p electron +1."]}, "run_times": {"this_property": ["r²SCAN+rVV10 single point with electric field gradients (48 atoms, 60 k-points): 24 s on 16 vCPUs (Intel Xeon).", "r²SCAN+rVV10 single point (48 atoms, 60 k-points): 45 s on 16 vCPUs (Intel Xeon).", "Together these used 18 vCPU-minutes."]}}